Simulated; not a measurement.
{"what": "Modifying a surface, as before an etch: NH₂ replaced by F, on AlN(0001), with NH₂ on three in four of the top Al atoms and NH₃ on the rest", "coverage": "3 exchanges in the cell, which is 3.0 per nm², or 1/4 for each (1×1) cell of the unreconstructed face", "series": "The coverage changes, through 1, 3, 6 and 9 in the cell.", "method": "Plane-wave PAW DFT in our DFT code, with a smooth cutoff centred on 570 eV, a Γ-centred 2×2 mesh, a dipole correction, and Gaussian smearing of 0.02 eV, extrapolated to zero. Slabs and gases were relaxed in r²SCAN+rVV10. RPBE, rev-vdW-DF2 and HSE06 are single points on the r²SCAN+rVV10 structures and lattice, and of those only rev-vdW-DF2 has dispersion. The cell keeps the untreated lattice, so a modified layer can be strained. Energies have no zero-point, thermal or spin–orbit terms, and none is a barrier. Each slab's energy had a search for lower electronic states, spin-polarised ones included (a lighter one in HSE06). Each gas is the lowest of a few shapes, in each functional's own lowest spin, which needn't be the measured ground state.", "starting_surface": "Al₄₈H₃₆N₆₀, over 100.1 Å². The slab was cut from the bulk crystal, with 4 bilayers, and H on three in four of the back's N atoms, which fills its bands. The lowest 2 bilayers and those H are held. The best arrangements from annealing with the learned potential PET-MAD-S were at most 0.01 eV lower in DFT. The slab is undoped, so the field of the crystal's spontaneous polarisation isn't screened by carriers. Its lowest empty level lies at its back, which narrows its gap and can take an adsorbate's electron.", "search": "Basin hopping with short anneals, on the learned potentials PET-MAD-XS and PET-MAD-S (1.6), which have no spin, tried 5,757 structures, with the added atoms on the surface, in its bonds and beneath it. The lowest structures on like materials, at a lower coverage (repeated at other sites) and with other added elements were also tried here, first on a learned potential. The surface's own atoms could move, but none was added or lost beyond the exchange, which fixes only the net composition. A structure didn't count if a molecule had come off (but for a hydride that hydrogen bonds hold), if two like added atoms had bonded, if one lay among the held atoms, or if it stood over 6 Å above the starting top. DFT calculated 16 of them and relaxed 12, with PET-MAD-S choosing the optimiser's steps. The lowest in this cell needn't be the real surface's form, nor one that it can reach.", "known_errors": "This surface's values haven't been checked against measurements. On elemental metals, r²SCAN+rVV10 overbound 14 measured adatoms by a mean 12% of their bonds (0.41 eV), and RPBE erred by 5%. Against nine measured enthalpies of reactions among main-group gases, the bare electronic energies were off by a mean 2% (0.16 eV) in r²SCAN+rVV10, 8% in RPBE, 5% in rev-vdW-DF2 and 2% in HSE06. Against four of tungsten's fluorides, which also lack spin–orbit coupling, r²SCAN+rVV10 overbound by a mean 7% (0.9 eV). Removal energies haven't been checked against measurements, and aren't etch rates. They can jump by several eV between coverages, with how well the hole heals. Of about 1,600 whose remaining atoms another calculation also reached, a fifth were over 10% lower with the rest in its lowest known form. RPBE's removal energies can be far below the others'. In one test each on Si, TiN and HfO₂, relaxing the slabs in RPBE at its own volume raised them by 1, 5 and 19% (up to 0.65 eV), which closed under a fifth of that difference. A second search, twice as hard and from another seed, ended over 0.05 eV a cell above or below the first in 3 of 78 plain overlayers, and in 33 of 76 rebuilt layers. Those 33 differed by a median 3% of the mean reaction energy (0.04 eV), and four by over 10%. On the same structures and one k-point, VASP differed from our DFT code by a mean 0.7% in both 173 reaction energies (0.01 eV) and 100 removal energies (0.03 eV).", "lowest_structure_in_r²SCAN+rVV10": "The added atoms lie on the surface, and break none of its back bonds.", "reaction_energies_eV (negative is downhill)": [{"reaction": "NH₂(surface) + HF(g) → F(surface) + NH₃(g)", "mean_from_the_starting_surface": {"r²SCAN+rVV10": -1.63, "RPBE": -1.85, "rev-vdW-DF2": -1.57, "HSE06": -1.68}, "methods_on_its_sign": "they agree", "mean_from_1_to_3_in_the_cell": {"r²SCAN+rVV10": -1.59, "RPBE": -1.8, "rev-vdW-DF2": -1.53, "HSE06": -1.64}}, {"reaction": "NH₂(surface) + 1/2 F₂(g) → F(surface) + 1/2 N₂(g) + H₂(g)", "mean_from_the_starting_surface": {"r²SCAN+rVV10": -3.45, "RPBE": -3.74, "rev-vdW-DF2": -3.44, "HSE06": -3.48}, "methods_on_its_sign": "they agree"}], "taking_off_an_atom": {"about": "The energy to take one atom of the surface into the gas, alone or with ligands from within 5 Å. PET-MAD-S ranked up to 12 unlike atoms that have enough within that reach, mostly with only their own and the nearest others, and DFT relaxed what the easiest of those left behind. That had no further search, so each value is an upper bound on its reaction's energy in this cell. A lone atom was taken from a modified site. Bonds and moves are net changes, since a like atom can drop into the hole. Only these products were tried.", "from_this_surface": [{"leaves_as": "AlF₃(g)", "its_unpaired_electrons_in_r²SCAN+rVV10": 0, "energy_eV": {"r²SCAN+rVV10": 8.96, "RPBE": 6.89, "rev-vdW-DF2": 8.29, "HSE06": 8.05}, "methods_on_the_sign": "they agree", "bonds_cut": {"Al–N": 4, "Al–F": 3}, "net_bonds_gained_by_the_rest": {"Al–N": 1}, "its_ligands": "It had none of its 3 ligands, and took 3 from other atoms.", "atoms_tried": 2, "largest_move_of_the_rest_Å": 3.88, "with_the_rest_in_its_lowest_known_form": {"about": "Another calculation reached a lower structure of the remaining atoms, by taking AlBr₃ off the surface with NH₂ replaced by Br (3 in the cell). Getting there from this one may take several hops, which weren't calculated.", "energy_eV": {"r²SCAN+rVV10": 7.52, "RPBE": 5.44, "rev-vdW-DF2": 6.83, "HSE06": 6.67}}}]}, "the_modified_layer": {"about": "All in r²SCAN+rVV10, as means over each group. For the surface's own atoms, two numbers are the values before and after the modification. Bonds are judged by distance. A back bond joins two of the starting surface's atoms, other than H and terminal groups, and counts as broken once it's 25% longer or another atom has gone into it. ICOHP (more negative for a stronger covalent bond, and not a bond energy) and the bond order ICOBI come from our DFT code's own, still provisional projection, and compare only between bonds of the same elements. Bader's charges are left out where their basins are in doubt. Löwdin's depend on the projection, and show only trends.", "added_atoms": [{"atoms": "3 F, bonded to 1 Al", "height_over_those_Å": 1.71, "Bader_charge_e": -0.9, "Löwdin_charge_e": -0.55, "F–Al": {"length_Å": 1.71, "ICOHP_eV": -7.06, "ICOBI": 0.54}}], "lowest_and_highest_added_atom_over_the_starting_top_Å": [-0.78, -0.77], "mean_distance_to_the_nearest_like_added_atom_Å": {"F": 3.83}, "the_surface's_atoms": [{"atoms": "3 Al, bonded to 1 F of the added atoms", "rise_Å": -0.06, "Bader_charge_e": [2.5, 2.53], "change_of_Löwdin_charge_e": 0.1, "back_bonds_an_atom": {"before": 3.0, "kept": 3.0}, "kept_back_bonds": {"to": "N", "length_Å": [1.898, 1.88], "ICOHP_eV": [-5.56, -5.73], "ICOBI": [0.602, 0.612]}}], "broken_back_bonds_in_the_cell": 0}, "levels_eV": {"about": "The edges are the highest filled and lowest empty levels on the mesh, from the vacuum over the top face. The whole slab's are often states of its untreated back, so the upper half's take only levels with a third or more of their weight above about the starting slab's middle, and can jump by 1 eV or more as a level crosses that share. They are a thin slab's, which may be surface states, and aren't the bulk's ionisation energy or electron affinity.", "edges": {"r²SCAN+rVV10": {"before": {"whole_slab": [-5.17, -2.33], "upper_half": [-5.17, -0.79]}, "after": {"whole_slab": [-5.38, -2.83], "upper_half": [-5.38, -1.1]}}, "HSE06": {"before": {"whole_slab": [-5.81, -2.39], "upper_half": [-5.81, -0.76]}, "after": {"whole_slab": [-6.05, -2.92], "upper_half": [-6.05, -1.03]}}}, "rise_of_the_vacuum_level_over_the_held_atoms'_potential": {"r²SCAN+rVV10": 0.5, "RPBE": 0.48, "rev-vdW-DF2": 0.48, "HSE06": 0.53}}, "other_structures": {"others_that_r²SCAN+rVV10_relaxed_to_within_0.01_to_0.2_eV_a_cell": 6, "some_with_other_sites_or_bonds (which needn't be the next lowest)": [{"r²SCAN+rVV10_energy_above_this_one_eV_a_cell": 1.64, "added_atoms": "3 F bonded to 1 Al. Broken bonds of the surface's own: 1."}]}, "structure": {"about": "Relaxed in r²SCAN+rVV10, in Cartesian Å, and without its 81 deepest atoms.", "cell": [[10.752, 0.0, 0.0], [-5.376, 9.311, 0.0], [0.0, 0.0, 31.0]], "added": ["F 1.89 0.01 12.74", "F 4.44 4.56 12.73", "F 7.18 3.05 12.73"], "others": ["H -3.11 6.53 13.57", "H 1.15 6.40 13.51", "H 2.42 3.62 13.44", "H 9.06 1.82 13.41", "H 7.48 0.81 13.41", "H -0.08 1.90 13.38", "H 1.88 8.50 13.37", "H -0.17 8.17 13.37", "H 2.59 5.63 13.37", "H -1.77 7.95 13.37", "H 1.79 2.12 13.34", "H 3.73 1.14 13.33", "H 6.64 5.25 13.32", "H -1.71 4.22 13.32", "H 3.74 7.39 13.31", "H 4.67 2.50 13.29", "H -0.03 4.17 13.25", "H -0.86 5.67 13.22", "H 5.42 7.30 13.22", "H 4.63 8.82 13.22", "H 5.40 0.98 13.16", "N 1.73 3.05 12.95", "N -0.91 7.62 12.94", "N 9.87 1.46 12.94", "N 1.98 6.31 12.94", "N -0.88 4.67 12.93", "N 6.99 0.07 12.93", "N 4.58 7.83 12.93", "N 7.00 6.10 12.92", "N 4.56 1.56 12.92", "Al 1.81 6.22 11.10", "Al 7.16 6.19 11.10", "Al 9.85 1.55 11.10", "Al 1.79 3.10 11.10", "Al -0.90 7.75 11.09", "Al 7.16 0.00 11.09", "Al 1.80 0.00 11.03", "Al 4.48 4.65 11.02", "Al 7.17 3.10 11.02", "Al 4.49 7.77 11.01", "Al -0.90 4.65 10.99", "Al 4.48 1.56 10.97", "N 0.89 7.75 10.47", "N 0.89 1.55 10.47", "N 0.90 4.66 10.46", "N 3.60 6.21 10.45", "N -1.80 6.21 10.45", "N 8.95 0.00 10.45", "N 6.27 4.65 10.45", "N -4.47 7.76 10.45", "N -1.78 9.31 10.44", "N 8.96 3.10 10.44", "N 6.27 1.56 10.43", "N 3.58 3.10 10.43"]}, "run_times": ["r²SCAN+rVV10 relaxation of the starting surface in our DFT code, with other functionals' single points (144 atoms): 1,039 s on 16 vCPUs (Intel Xeon).", "r²SCAN+rVV10 relaxations of a gas in our DFT code, with other functionals' single points, 6 runs (2 to 4 atoms): 29 to 1,851 s each on 8 vCPUs (AMD EPYC).", "r²SCAN+rVV10 relaxations with the treatment undone, in our DFT code (144 atoms): 691 s on 16 vCPUs (Intel Xeon).", "HSE06 single points in our DFT code, from r²SCAN+rVV10's states, 2 runs (138 to 144 atoms): 499 to 1,421 s each on 32 vCPUs (Intel Xeon).", "basin hopping on the learned potentials PET-MAD-XS and PET-MAD-S (1.6), 2 runs (138 atoms): 1,875 to 2,682 s each on 16 vCPUs (AMD EPYC).", "r²SCAN+rVV10 relaxations of a coverage's candidates in our DFT code, with other functionals' single points (138 atoms): 3,123 s on 16 vCPUs (Intel Xeon).", "relaxations with a learned potential, and not DFT, 3 runs (138 atoms): 1 s each on one shared H100.", "r²SCAN+rVV10 relaxations of the surfaces that products leave behind, in our DFT code, with other functionals' single points (134 atoms): 455 s on 16 vCPUs (AMD EPYC 9R45)."]}